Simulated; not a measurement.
{"formula": "Cs2NaScF6", "space_group": "Fm-3m", "property": "point defect", "of": {"defect": "Cs vacancy"}, "method": {"name": "r²SCAN supercell at one k-point, searched from several starting structures in PBEsol, corrected for its size, and set against HSE06's band edges", "program": "VASP 6.6.1, with our DFT code for the band edges and the permittivity, and pydefect 0.10.1 for the correction"}, "notes": ["Charges from +1 to −1 were calculated, in a supercell of 60 atoms whose images lie 10.8 Å apart. There, at one mean-value k-point, away from Γ, VASP relaxed six defect structures with PBEsol, and then, with r²SCAN, the best at each charge that the defect held. A relaxation stops, often at its first step in the second functional, once it is predicted to gain under 4 meV more in the first or 8 meV in the second, and that gain is counted. One that runs out of steps may have up to 50 meV left. The size correction (after Kumagai and Oba) uses a static permittivity of 7.0.", "The remaining notes are on the crystal's structure and ground state.", "The gap of a halide in r²SCAN is typically 25 to 35% too narrow, by our tests."], "caution": "Some of these results are doubtful; see the notes after them.", "structure": {"cell": {"a": 8.823}, "sites": [["Cs", "8c", 0.25, 0.25, 0.25], ["Na", "4a", 0, 0, 0], ["Sc", "4b", 0.5, 0.5, 0.5], ["F", "24e", 0.2697, 0, 0]], "relaxed_in": "r²SCAN", "starting_structure": "a calculated one from the Materials Project"}, "values": {"stable_charges": null, "transition_levels": null, "formation_energy_with_fermi_level_at_valence_band_top_eV": null, "formation_energy_with_fermi_level_in_mid_gap_eV": null}, "ground_state": {"method": "r²SCAN", "program": "our DFT code", "energy_above_hull_meV_per_atom": 0, "magnetic_order": "none"}, "notes_on_the_results": {"notes": ["The band edges are HSE06's, by our DFT code, 9.4 eV apart. Aligned by the mean electrostatic potential, HSE06's valence-band top lies 1.02 eV below r²SCAN's, and its conduction-band bottom 0.71 eV above r²SCAN's, whose gap is 7.72 eV with the supercell's settings. Unless it is said below, a deep level stays put while those edges move, so its depth changes by that edge's shift.", "The defect's levels aren't settled, since at a charge of +1 a run didn't finish or didn't settle.", "The study goes on without counting those runs of the defect, so none of the numbers below is settled. That leaves no calculated state at a charge of +1, though one there may be stable. It may lie far lower, so any formation energy below may be far too high, and any charge beyond those that were calculated is a guess. As the Fermi level rises through the gap, the defect's charge goes from 0 to −1. (0/−1) lies 2.28 eV above the valence-band top and 7.16 eV below the conduction-band bottom: its hole traps itself on a pair of F that were 2.94 Å apart. That comes from the closed shell's own orbital, counted from the band edge, which avoids the self-interaction that spreads such a carrier. This level moves with that edge, so HSE06's shift is no part of its depth.", "At a charge of −1, its 12 nearest F (at first 3.12 Å away) move about 0.05 Å outwards. At a charge of 0 the defect has the trapped hole. It is shared by two F, which close from 2.94 to 2.03 Å and hold 51% and 48% of its orbital.", "Formation energy, not settled: −1.14 eV with the Fermi level in mid-gap (1.30 eV at the valence-band top and −5.86 eV at the conduction-band bottom), under the conditions of growth that favour the defect most, with a chemical potential, counted from the element at 0 K, of −5.24 eV for Cs, in equilibrium with F₂ gas at 1000 K and 1 bar and solid NaScF₄. Under the conditions that favour it least, it costs 5.24 eV more. Where the energy is below zero, the defect would form until it had moved the Fermi level.", "At a charge of 0 the defect can capture an electron from the conduction-band bottom, which frees 7.16 eV. Its luminescence isn't settled, since its levels aren't, so these numbers are only for information. The atoms then move, by 5.1 amu^½ Å in mass-weighted distance, and give 2.80 eV to phonons, so the emission peaks at 4.36 eV. Of that relaxation, 0.54 eV is the correction for the cell's size, mostly for the ions' polarisation beyond it. The motion and its forces are only those within the cell. By the forces that set off that motion, the phonons' mean energy is 47 meV, and so the Huang–Rhys factor is 59. That makes the band 0.86 eV wide at half its height in the cold, and 1.01 eV at 300 K. The two states' parabolas cross 1.7 eV up, which is the classical barrier to capture without light. Any error in HSE06's gap passes into these energies.", "At a charge of +1 at least one starting structure didn't settle, or rearranged the whole cell, and is left out."], "on_the_method": {"known_error": "This sort of defect wasn't checked systematically, but donors' levels deeper than 0.1 eV were 0.4 eV from measured ones on average, and anion vacancies' 0.6 eV; formation energies were 0.5 eV off for Schottky and Frenkel pairs, nearly all in halides, and a like calculation of neutral oxygen vacancies was 0.8 eV off."}}, "run_times": {"this_property": ["Our DFT code, r²SCAN single point (10 atoms, 4×4×4 k-mesh): 4 s on 4 vCPUs (AMD EPYC).", "Our DFT code, HSE06 single point with band energies (10 atoms, 3×3×3 k-mesh, bands at 3 k-points): 15 s on 16 vCPUs (AMD EPYC).", "Our DFT code, r²SCAN single point with band energies (10 atoms, 5×5×5 k-mesh, bands at 4 k-points): 4 s on 4 vCPUs (AMD EPYC).", "Our DFT code, r²SCAN DFPT Γ-point phonons, permittivity and Born charges with their ground state (10 atoms, 4×4×4 k-mesh, further k-points of its own for the field's response): 33 s on 4 vCPUs (AMD EPYC).", "pydefect, finite-size charge corrections, 10 runs: 2 s each on 4 vCPUs, summing to 20 s.", "Its runs, timed or not, include those on the perfect crystal, and any on an element, but not those behind its hull of competing phases."]}}